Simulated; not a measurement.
{"formula": "ZrPdZn", "space_group": "Immm", "property": "Bader charges", "method": {"name": "r²SCAN, with Bader's analysis of the density", "program": "our DFT code", "known_error": "In our tests on over 100 crystals, our DFT code's and VASP's mean charges of an element differed by 0.01 e in the median, and by about 0.3 e at most, in perchlorates, where our DFT code's match a calculation with all the electrons."}, "notes": ["A Bader charge is not an oxidation state: in a salt it's usually smaller, and in an alloy it also counts how the atoms share the space.", "Our own script averages the atoms' charges, and gives any maximum of the density on a bond between two like atoms of a non-metal or metalloid to those atoms.", "Electrons between the atoms, as in an electride, count as an atom's unless the density has a maximum there."], "caution": "The crystal's structure or ground state is in some doubt; see the notes after the results.", "structure": {"cell": {"a": 4.483, "b": 5.614, "c": 7.925}, "sites": [["Zr", "4g", 0, 0.2543, 0], ["Pd", "4i", 0, 0, 0.326], ["Zn", "4j", 0.5, 0, 0.1625]], "relaxed_in": "r²SCAN", "starting_structure": "a calculated one from the Alexandria database"}, "values": {"mean_charges_e": {"Zr": 1.3, "Pd": -1.08, "Zn": -0.23}, "mean_basin_volumes_Å3": {"Zr": 14.7, "Pd": 20.3, "Zn": 14.9}}, "ground_state": {"method": "r²SCAN", "program": "our DFT code", "energy_above_hull_meV_per_atom": 24, "magnetic_order": "none"}, "repeats": [{"of": "Bader's analysis", "report": ["The program critic2 divided VASP's r²SCAN density of our DFT code's structure among the atoms by Bader's method.", "Bader charges, in e, as each element's mean: Zr +1.30, Pd −1.07 and Zn −0.23."]}], "notes_on_the_results": {"notes": ["The remaining notes are on the crystal's structure and ground state.", "The crystal lies 24 meV per atom above another structure of this formula, one from our own calculations in space group P-62m."]}, "run_times": {"this_property": ["Our DFT code, r²SCAN single point with Bader charges (6 atoms, 1,152 k-points): 46 s on 4 vCPUs (Intel Xeon)."]}}